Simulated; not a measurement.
{"formula": "LaSi", "space_group": "Pnma", "property": "a calculation that gave no result", "of": {"calculation": "the vibrations' shifts with pressure"}, "method": {"name": "the vibrations' shifts with pressure, for the crystal as relaxed in r²SCAN", "program": "dft"}, "caution": "The crystal's structure or ground state is in some doubt; see the notes after the results.", "structure": {"cell": {"a": 8.463, "b": 4.026, "c": 6.082}, "sites": [["La", "4c", 0.18, 0.25, 0.1142], ["Si", "4c", 0.0316, 0.25, 0.6138]], "relaxed_in": "r²SCAN", "starting_structure": "a measured one from the Crystallography Open Database"}, "ground_state": {"method": "r²SCAN", "program": "dft", "energy_above_hull_meV_per_atom": 0, "magnetic_order": "antiferromagnetic"}, "notes_on_the_results": {"notes": ["The force constants of the relaxed, squeezed and stretched cells couldn't all be had. The electrons settled in another state.", "The remaining notes are on the crystal's structure and ground state.", "DFT often gives a metal weak moments that the real one lacks, so this one's may not be real."]}, "run_times": {"this_calculation": ["r²SCAN relaxation in a fixed cell, 4 runs (8 atoms, 420 k-points, spin-polarised): from 3.4 min (4 steps) to 5.4 min (3 steps) on 4 vCPUs, summing to 17 min.", "r²SCAN relaxation in a fixed cell, 2 runs (8 atoms, 420 k-points, spin-polarised): 19 s (1 step) and 26 s (2 steps) on 16 vCPUs (AMD EPYC).", "r²SCAN finite-difference Γ-point phonons with their ground state, 3 runs (8 atoms, 420 k-points, spin-polarised): 7.3 to 10 min each on 16 vCPUs (AMD EPYC), summing to 25 min.", "Together these used 8.1 vCPU-hours."]}}